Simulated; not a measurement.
{"formula": "CaCO3", "space_group": "C2/c", "property": "band gap under pressure", "method": {"name": "r²SCAN, from cells of slightly less and more volume with the shape and atoms relaxed, at 0 K", "program": "dft", "known_error": "In our tests of r²SCAN on nine mostly stiff crystals without moments, the gap's dE/d ln V was on average 1.0 eV from the measured one and its dE/dP 7 meV per GPa, though a soft crystal's error per GPa can be many times that."}, "notes": ["The remaining notes are on the crystal's structure and ground state.", "The gap in r²SCAN is typically 20 to 30% too narrow, by our tests."], "caution": "Some of these results are doubtful; see the notes after them.", "structure": {"cell": {"a": 12.323, "b": 7.181, "c": 9.389, "beta": 115.38}, "sites": [["Ca", "4c", 0.25, 0.25, 0], ["Ca", "8f", 0.0745, 0.2276, 0.4989], ["C", "4e", 0, 0.549, 0.25], ["C", "8f", 0.1907, 0.1026, 0.2658], ["O", "4e", 0, 0.37, 0.25], ["O", "8f", 0.0452, 0.3643, 0.8831], ["O", "8f", 0.1003, 0.0555, 0.1386], ["O", "8f", 0.1984, 0.0601, 0.4032], ["O", "8f", 0.2237, 0.3047, 0.7437]], "relaxed_in": "r²SCAN", "starting_structure": "a calculated one from the Materials Project"}, "values": {"gap_slope_with_pressure_meV_per_GPa": null, "gap_slope_with_log_volume_eV": null, "least_direct_gap_slope_with_log_volume_eV": null, "hydrostatic_bulk_modulus_GPa": 66.9}, "measured": ["Measured on CaCO3 (calcite, R-3c): bulk modulus 76.8 GPa (isotropic polycrystalline average).", "Measured on CaCO3 (calcite, R-3c): bulk modulus 74 GPa.", "Measured on CaCO3 (R-3c): bulk modulus 74.7 GPa (adiabatic)."], "ground_state": {"method": "r²SCAN", "program": "dft", "energy_above_hull_meV_per_atom": 7, "band_gap_eV": 5.8, "magnetic_order": "none"}, "notes_on_the_results": {"notes": ["With 2% less and more volume (steps of 0.02 in ln V), and the shape and atoms relaxed, the pressure changes by +1.39 and −1.29 GPa, which is a bulk modulus of 66.9 GPa. Each 1% of volume changes a by 0.51%, b by 0.43% and c by 0.07%, and the angles too.", "The r²SCAN gap changes by +15 meV when squeezed and by −58 meV when stretched. Those make no single slope. The squeezed side alone gives a dE/d ln V of −0.74 eV and the stretched side −2.90, and neither counts as a result.", "The least direct gap changes by +11 meV when squeezed and by −51 meV when stretched. Those make no single slope. The squeezed side alone gives a dE/d ln V of −0.54 eV and the stretched side −2.57, and neither counts as a result.", "The remaining notes are on the crystal's structure and ground state.", "The crystal lies 7 meV per atom above another structure of this formula, a measured one (COD 9000965) in space group R-3c."]}, "run_times": {"this_property": ["r²SCAN relaxation in a fixed cell, 7 runs (30 atoms, 108 k-points): from 21 s (3 steps) to 33 s (6 steps) on 16 vCPUs (AMD EPYC), summing to 3.0 min.", "r²SCAN single point with band energies, 3 runs (30 atoms, 24 k-points, bands at 36 k-points): 10 to 12 s each on 16 vCPUs (AMD EPYC), summing to 34 s.", "Together these used 58 vCPU-minutes."]}}